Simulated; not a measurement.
{"formula": "Cs2CuNbSe4", "space_group": "Fddd", "property": "relaxed structure and ground state", "method": {"name": "r²SCAN", "program": "VASP 6.6.1", "in_general": "The crystal is relaxed with density functional theory in VASP, a plane-wave PAW code, using r²SCAN, a meta-GGA functional, with spin. DFT starts from a learned potential's guess (PET-MAD or PET-OMat) where that lies near the starting structure, and from the starting structure too where the guess goes far. A few collinear magnetic orders are tried wherever a moment survives, and the relaxation keeps the starting symmetry unless such an order lowers it. All this is at 0 K, for perfectly ordered crystals, without zero-point energy, spin–orbit coupling, a Hubbard U or long-range dispersion forces. VASP gives the energies, forces and stresses, and our own optimiser moves the atoms and the cell, with the stress corrected for the finite cutoff."}, "structure": {"origin_choice": 2, "cell": {"a": 5.794, "b": 14.746, "c": 25.791}, "sites": [["Cs", "16g", 0.125, 0.125, 0.4469], ["Cu", "8a", 0.125, 0.125, 0.125], ["Nb", "8b", 0.125, 0.125, 0.625], ["Se", "32h", 0.1212, 0.2812, 0.9283]], "relaxed_in": "r²SCAN", "starting_structure": "a measured one from the Crystallography Open Database", "before_relaxation": {"space_group": "Fddd", "origin_choice": 2, "cell": {"a": 5.804, "b": 14.486, "c": 25.418}, "sites": [["Cs", "16g", 0.125, 0.125, 0.4469], ["Cu", "8a", 0.125, 0.125, 0.125], ["Nb", "8b", 0.125, 0.125, 0.625], ["Se", "32h", 0.1181, 0.2796, 0.9292]]}}, "values": {"volume_Å3_per_atom": 34.43, "density_g_per_cm3": 4.45, "formation_energy_eV_per_atom": -1.179, "cohesive_energy_eV_per_atom": 3.9, "band_gap_eV": 1.89, "least_direct_gap_eV": 2.24, "magnetic_order": "none"}, "measured": ["Measured at 293 K: a = 5.804 Å, b = 14.486 Å and c = 25.418 Å (Rumpf et al., European Journal of Solid State and Inorganic Chemistry 34, 1187, 1997; COD 4030903). The relaxed volume is 3.1% larger. In the measured cell, the relaxed fractional coordinates put every atom within 0.04 Å of its measured place."], "notes_on_the_results": {"notes": ["Relaxed Cs₂CuNbSe₄: space group Fddd, 16 atoms in the primitive cell, 34.43 Å³ per atom, 4.45 g/cm³", "Neighbours: Cs has 8 Se at 3.72 to 3.97 Å. Cu has 4 Se at 2.44 Å and 2 Nb at 2.90 Å [CuSe₄ tetrahedron]. Nb has 4 Se at 2.42 Å and 2 Cu at 2.90 Å [NbSe₄ tetrahedron]. Se has 1 Nb at 2.42 Å, 1 Cu at 2.44 Å (Nb–Se–Cu 73°) and 4 Cs at 3.72 to 3.97 Å.", "Formation energy: −1.179 eV per atom, from bcc Cs (space group Im-3m), fcc Cu (space group Fm-3m), bcc Nb (space group Im-3m) and trigonal Se (space group P3_121).", "Magnetism: no moments survive from a start with parallel spins.", "Band gap (r²SCAN): 1.89 eV, indirect, from a point near k = (0.52, 0.13, 0.94) to Γ. The least direct gap is 2.24 eV, at a point near k = (0.48, 0.02, 0.03). Here k is in the reciprocal axes of the conventional cell."]}, "run_times": {"this_calculation": ["VASP, r²SCAN single point (16 atoms, 15 k-points, spin-polarised, light settings): 7.0 min on 4 vCPUs (AMD EPYC).", "VASP, r²SCAN single point (16 atoms, 40 k-points): 4.9 min on 16 vCPUs (AMD EPYC).", "The learned potential PET-OMat, finite-difference Hessian to precondition DFT's relaxation (16 atoms): 9 s on 4 vCPUs (AMD EPYC).", "VASP, r²SCAN relaxation (16 atoms, 15 k-points, 3 steps): 5.2 min on 16 vCPUs (AMD EPYC).", "VASP, r²SCAN single point with band energies (16 atoms, 20 k-points, bands at 131 k-points): 13 min on 16 vCPUs (AMD EPYC).", "Together these used 6.7 vCPU-hours."]}}